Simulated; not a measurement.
{"formula": "CaNpO2(SeO3)2", "space_group": "P-1", "property": "refractive index and optical absorption", "method": {"name": "r²SCAN by independent particles, moved to HSE06's gap, without excitons, local fields, phonons or spin–orbit coupling", "program": "dft", "known_error": "We have no test on magnets, and in our tests on 54 other crystals with direct gaps over 1.2 eV, it missed the refractive index measured below the gap by 3% on average."}, "notes": ["Spin–orbit coupling, which is left out, splits a partly filled f shell, and may change the gap and this spectrum markedly.", "The onsets share the error of HSE06's gap. We have no test on such magnets, and in our tests on four magnetic dioxides of actinides HSE06 missed the measured gap by 0.3 eV on average.", "Coordinates of k are in the reciprocal axes of the conventional cell.", "The remaining notes are on the crystal's structure and ground state.", "A partly filled 5f shell has several states in r²SCAN, and a calculation can end in one that is up to 0.1 eV per atom above the lowest, with another gap and another ranking of the magnetic orders.", "The ground state's moments on neptunium are the spins alone, without the orbital moments that spin–orbit coupling brings. The real moments on neptunium, and their order, may be quite different, or they may vanish.", "r²SCAN puts the filled 5f levels of neptunium too high and the empty ones too low, so the real gap may be much wider than r²SCAN's, as it was by 1.5 to 2 eV in our tests of three dioxides.", "With spin–orbit coupling a gap in r²SCAN is usually too narrow, so it needn't be nearer the real one than the gap without.", "r²SCAN can choose the wrong magnetic order, or give one to a crystal that really has none."], "caution": "Some of these results are doubtful; see the notes after them.", "structure": {"cell": {"a": 5.555, "b": 6.667, "c": 11.026, "alpha": 103.17, "beta": 93.53, "gamma": 111.08}, "sites": [["Ca", "2i", 0.1694, 0.247, 0.4354], ["Np", "2i", 0.3325, 0.734, 0.8316], ["Se", "2i", 0.1856, 0.1853, 0.8741], ["Se", "2i", 0.2389, 0.706, 0.3514], ["O", "2i", 0.0558, 0.6448, 0.9056], ["O", "2i", 0.0567, 0.5197, 0.6501], ["O", "2i", 0.1765, 0.9023, 0.4544], ["O", "2i", 0.1742, 0.9795, 0.7468], ["O", "2i", 0.3911, 0.4176, 0.8394], ["O", "2i", 0.3935, 0.1816, 0.249], ["O", "2i", 0.3909, 0.1286, 0.9715], ["O", "2i", 0.4291, 0.6252, 0.436]], "relaxed_in": "r²SCAN", "starting_structure": "a guess, made by putting other elements into another crystal's structure, and relaxing or resizing it with learned potentials"}, "values": {"refractive_index_at_long_wavelengths": 1.87, "electronic_permittivity": 3.5, "refractive_index_at_589_nm": 1.92, "refractive_index_at_589_nm_by_polarisation": {"at 33° from c": 1.86, "at 34° from a": 1.93, "at 20° from b": 1.96}, "birefringence_at_long_wavelengths": 0.076, "birefringence_at_589_nm": 0.092, "abbe_number": 26, "onset_of_direct_absorption_at_1_per_μm_eV": 3.58, "onset_above_band_gap_eV": 0.48, "onset_of_direct_absorption_at_10_per_μm_eV": 4.21, "direct_absorption_at_589_nm_per_μm": 0, "efficiency_of_an_ideal_solar_cell_0.5_μm_thick_by_direct_absorption_percent": 1.0}, "ground_state": {"method": "r²SCAN", "program": "dft", "energy_above_hull_meV_per_atom": 0, "magnetic_order": "antiferromagnetic", "kind_of_order_is_decided_in_this_method": false}, "notes_on_the_results": {"notes": ["Every transition is moved up by 1.82 eV, which makes the least direct gap 3.14 eV, as in HSE06. The band gap in HSE06 is 3.10 eV, and without phonons nothing is absorbed between the two.", "The transition across r²SCAN's least direct gap, at the zone-boundary point k = (0.5, 0, −0.5), is forbidden or nearly so: its Kane energy 2|p|²/m is under 0.01 eV. No transition at that point up to 3.0 eV higher has a mean Kane energy of 1 eV.", "Direct absorption that is under 1 per μm, but can still matter in a thick piece, begins at the least direct gap of 3.14 eV.", "Some polarisation reaches 1 per μm at 3.14 eV, but from 3.19 to 3.49 eV none does, and only at 4.00 eV do they all. The first polarisation lies at 32° from b and the last at 41° from a, 85° apart. In between, the strongest absorption falls back to 0.02 per μm, at 3.44 eV.", "Up to 10 eV, the mean ε₂, smoothed by 0.1 eV, has peaks of 1.6 at 5.0 eV and 3.7 at 9.1 eV.", "Sunlight (AM1.5G) offers 1.4 mA/cm² above the band gap of 3.10 eV, of which a film 500 nm thick on a mirror, with no reflection at its front, absorbs 0.4. With only the radiative loss of a perfect absorber with that gap, a film's efficiency would be 1.0%. That is as uncertain as the absorption near the edge.", "The shift exceeds the gap that it corrects, so the strength of the absorption near the edge is uncertain. Where that absorption is strong, the index is uncertain too, even at long wavelengths. In a magnet one shift for all transitions is crude, and those within an ion's own shell, which colour many such crystals, are missing. With Np, spin–orbit coupling could lower the edge by anything from almost nothing to about 1.2 eV, and no value from this spectrum is corrected for that. If p, d or f levels of Np form a band edge, spin–orbit coupling mixes them, which can brighten a weak or forbidden transition, though not one that parity forbids, and can shrink the spread between polarisations. r²SCAN misplaces the f levels of Np, so the transitions from or to them are unreliable.", "A weaker band lies below the main absorption, and the onset at 1 per μm may be either's.", "The remaining notes are on the crystal's structure and ground state.", "The magnetic order is undecided, since the lowest states are too close to rank with confidence.", "The gap depends on the order: in r²SCAN and on the same k-points, another state, with a net moment of 1.0 μB per formula unit, has a gap that is 0.11 eV narrower."]}, "run_times": {"this_property": ["HSE06 single point with band energies, 2 runs (24 atoms, 24 k-points, bands at 5 k-points, spin-polarised): 13 to 18 min each on 16 vCPUs (Intel Xeon).", "PBEsol+U single point, 2 runs (24 atoms, 12 k-points, spin-polarised): 33 to 47 s each on 4 vCPUs (Intel Xeon).", "PBEsol+U search for the lowest filling of the orbitals (24 atoms, 12 k-points, spin-polarised, light settings): 1.9 min on 4 vCPUs (Intel Xeon).", "r²SCAN single point with independent-particle optics, 2 runs (24 atoms, 120 k-points, spin-polarised): 9.5 min (1 k-point for the optics, 66 empty bands) and 30 min (111 empty bands, k·p interpolation between the k-points) on 16 vCPUs (Intel Xeon).", "Together these used 19 vCPU-hours."]}}